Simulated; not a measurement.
{"formula": "LiCu2Se2", "space_group": "P-3m1", "property": "relaxed structure and formation energy", "method": {"name": "r²SCAN", "program": "dft", "known_error": "On compounds other than oxides and halides in our tests, it missed measured formation enthalpies by 0.06 eV per atom and volumes by 1.6% on average. Its competing phases and elements may have used any of our builds. Put on one zero, their energies agreed within 0.13 meV per atom in nine of ten, but about one magnetic run in fifty ended in another state."}, "notes": ["A learned potential took the relaxation's first steps, and DFT finished it. No distortion of lower symmetry was looked for, except any that an order of spins or orbitals brings, so the crystal may be unstable against one.", "The hull is built from a list of measured and predicted phases of these elements, in the same method. Most of those were relaxed by a learned potential and then loosely by DFT, which in a few left the potential's cell as it was.", "In our tests the cohesive energies of 22 transition metals missed by 0.4 eV per atom on average, and a compound carries its elements' errors in proportion.", "The states at the Fermi level are averaged over about 0.1 eV.", "The formation energy is relative to bcc Li, fcc Cu and trigonal Se."], "values": {"formation_energy_eV_per_atom": -0.554, "energy_above_hull_meV_per_atom": 11, "cohesive_energy_eV_per_atom": 3.44, "band_gap_eV": 0.0, "states_at_fermi_level_per_eV_per_atom": 0.65, "unenhanced_sommerfeld_coefficient_mJ_per_K2_per_mol_of_atoms": 1.53, "density_g_per_cm3": 5.55, "volume_Å3_per_atom": 17.46, "magnetic_order": "none", "dimensions_of_bonding": 3, "is_polar": false, "nearest_neighbours_Å": {"Cu–Se": 2.43, "Li–Se": 2.78}, "neighbours": {"Li": "6 Se at 2.78 Å [LiSe₆ octahedron]", "Cu": "4 Se (3 at 2.43 and 1 at 2.46 Å) and 3 Cu at 2.73 Å [CuSe₄ tetrahedron]", "Se": "4 Cu (3 at 2.43 and 1 at 2.46 Å) and 3 Li at 2.78 Å"}, "shortest_distances_of_other_pairs_Å": {"Li–Cu": 3.4, "Li–Li": 3.9}, "lowest_mixture_of_other_formulas": [{"formula": "Cu3Se2", "space_group": "P-42_1m", "share_of_atoms": 0.5, "formation_energy_eV_per_atom": -0.191, "structure_is_from": "the Materials Project"}, {"formula": "Li2Se", "space_group": "Fm-3m", "share_of_atoms": 0.3, "formation_energy_eV_per_atom": -1.429, "structure_is_from": "the Materials Project"}, {"formula": "CuSe", "space_group": "P-3m1", "share_of_atoms": 0.2, "formation_energy_eV_per_atom": -0.203, "structure_is_from": "our own calculations"}], "energy_above_that_mixture_meV_per_atom": 11}, "structure": {"cell": {"a": 3.897, "c": 6.637}, "sites": [["Li", "1a", 0, 0, 0], ["Cu", "2d", "1/3", "2/3", 0.3837], ["Se", "2d", "1/3", "2/3", 0.7542]], "relaxed_in": "r²SCAN", "before_relaxation": {"source": "a calculated one from the Alexandria database", "space_group": "P-3m1", "cell": {"a": 3.927, "c": 6.654}, "sites": [["Li", "1a", 0, 0, 0], ["Cu", "2d", "1/3", "2/3", 0.3839], ["Se", "2d", "1/3", "2/3", 0.757]]}}, "notes_on_the_results": {"notes": ["Through its 6 Se, Li shares edges with 6 Li and 6 Cu, and corners with 12 Cu. Through its 4 Se, Cu shares edges with 3 Li and 3 Cu, and corners with 6 Li and 6 Cu (Cu–Se–Cu 107°).", "Another structure of this formula, one built by analogy in space group I4/mmm, lies 96 meV per atom above the crystal.", "The relaxed crystal is itself among the listed phases, one from Alexandria.", "No lower state came from starting with parallel or opposed spins."]}, "run_times": {"relaxation_and_ground_state": ["The learned potential PET-MAD, first guess at the structure, which DFT may not use (5 atoms): 14 s on 4 vCPUs (AMD EPYC).", "r²SCAN single point, 12 runs: from 4 s (5 atoms, 144 k-points, spin-polarised) to 35 s (10 atoms, 288 k-points, spin-polarised, light settings) on 4 vCPUs, summing to 3.0 min.", "r²SCAN relaxation (5 atoms, 450 k-points, 5 steps): 10 s on 4 vCPUs (Intel Xeon 6975P-C).", "r²SCAN single point with band energies (5 atoms, 600 k-points, bands at 320 k-points): 12 s on 4 vCPUs (Intel Xeon 6975P-C).", "Together these used 14 vCPU-minutes."]}}